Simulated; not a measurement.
{"step": "CHOH* → CH* + OH*", "face": "Ir(100)", "about": "Part of a network of reactions for the thermal atomic layer deposition of Ir on itself. The slab was cut from the crystal at rev-vdW-DF2's lattice (a = 3.859 Å), and is 7.7 Å thick, with its lowest 60% of atoms held. In rev-vdW-DF2 its surface energy is 22% above that of the lowest face that was tried, (111). In rev-vdW-DF2's tests of this slab with Cl, CO and an adatom, a finer k-mesh than the energies' moved an energy of adsorption by up to 0.009 eV (0.5%), a wider cell (where the site was the same) by 0.02 eV (0.9%), and more held layers by 0.06 eV (3.3%), where the percentages are of those energies' mean size. This face is as it was cut. A real clean Ir(100) takes on a denser, nearly hexagonal top layer, which many adsorbates undo, and which wasn't calculated.", "method": "Plane-wave PAW DFT in our DFT code. rev-vdW-DF2 made the structures and vibrations, from starts that learned potentials proposed, and r²SCAN+rVV10, optB88-vdW and RPBE are single points on those structures. optB88-vdW is close kin to rev-vdW-DF2, so their agreement shows little, and RPBE has no dispersion, so it binds large fragments too weakly. A star marks what is adsorbed. Each fragment is alone in its cell on a clean face, where a film that grows is crowded and rough. Energies are electronic, with no zero-point energy unless they say so. The slab is Ir80, with its lowest 48 atoms held, in a cell of 1.19 nm² by 22.5 Å, with a dipole correction. Its k-mesh is 2×2 shifted for structures and 3×3 shifted for energies, which are extrapolated from a Gaussian smearing of 0.2 eV. Each energy had a search for lower electronic states. rev-vdW-DF2's also tested for a magnet, and the other methods have spin only where it found one. Wavenumbers are with the slab held still, so by the reduced mass the stretch of a bond to one of its atoms is too low, by up to about half where that atom is much the lighter. Reactants and products are each at their lowest found, and apart, from runs that aren't among those timed here. Atoms count as bonded within 1.22 times the sum of their covalent radii plus 0.1 Å, and hollows of different stacking aren't told apart.", "search": "The learned potential PET-MAD began 18 scans and 40 guesses with the bonds half made, and refined the lowest, which it also tried at 24 other places. Another learned potential climbed from 32 copies of the lowest tops. DFT tried 2 of the lowest paths, and a lower one may exist. Moves between sites and conformers are taken to be faster than the step. One calculator jumped between all these structures, which is the likely cause of any warning on its trajectory's energy.", "known_errors": ["Against 15 barriers of small molecules on Ru, Rh, Ir and NiAl, derived from measurements (three are those of functionals that match molecular beams, one of them RPBE), the mean absolute error was 0.41 eV (46% of the mean size) in rev-vdW-DF2, 0.50 (55%) in r²SCAN+rVV10, 0.35 (39%) in optB88-vdW and 0.16 (18%) in RPBE. On average rev-vdW-DF2 put the 7 from the gas 0.56 eV (77%) too low, the 5 splittings on the surface 0.29 eV (31%) too low and the 3 recombinations 0.28 eV (22%) too high. In rev-vdW-DF2, 29 differences between them of over 0.2 eV (0.87 on average) were 58% off, and 86% had the right sign. So rev-vdW-DF2 missed our pass mark (0.2 eV and 25%, with differences under 50% off and 85% right in sign). RPBE met it. Trends between faces are barely tested. No measured case had a halogen, a precursor or a large ligand, or was on Mo or a silicide.", "A random 162 steps were searched again on PET-MAD alone, about three times as hard and from another seed. In rev-vdW-DF2 its top was over 0.1 eV lower (about 14% of a typical barrier) in 24, and that much higher in 11. Only 10 of the lower ones were converged saddles that lead to the products, and those were at most 0.5 eV lower.", "As a test of the program alone, VASP made r²SCAN+rVV10 single points on the same structures for 1099 steps of smaller fragments without spin. Its barriers differed from our DFT code's by a mean 0.004 eV (0.6% of their mean size), and by at most 0.03."], "outcome": "The top is a saddle that was converged on DFT's forces, with a negative curvature along its mode. DFT relaxations from its two sides gave the structures before and after it. Those could stop at 0.05 eV/Å, so either may be a shelf and no true minimum.", "top_above_the_reactants_eV": {"rev-vdW-DF2": 0.45, "r²SCAN+rVV10": 0.36, "optB88-vdW": 0.44, "RPBE": 0.66, "range": "0.30 eV, 63% of their mean size (0.09 eV without RPBE)"}, "reaction_energy_eV": {"rev-vdW-DF2": -0.84, "r²SCAN+rVV10": -1.03, "optB88-vdW": -0.79, "RPBE": -0.69, "range": "0.34 eV, 41% of their mean size (0.24 eV without RPBE)", "signs": "agree"}, "rates": {"about": "By transition-state theory, at kT/h over the highest in free energy of the top and the two sides, with no tunnelling, diffusion or count of equivalent paths. Where two fragments meet, a constant is per site, and is to be multiplied by both coverages. The adsorbate's atoms vibrate harmonically on a rigid slab, with imaginary modes and those under 50 cm⁻¹ raised to that, which understates the entropy of what is loosely bound.", "°C": [200, 300, 400], "forward": {"rev-vdW-DF2_zero_point_change_to_the_top_eV": -0.05, "rev-vdW-DF2_prefactor_over_the_top_at_300_°C_per_s": "2.2e+12", "log10_rate_constant_per_s": {"rev-vdW-DF2": [8.1, 8.8, 9.4], "r²SCAN+rVV10": [9.0, 9.6, 10.0], "optB88-vdW": [8.2, 8.9, 9.5], "RPBE": [5.9, 7.0, 7.8], "range": [3.1, 2.6, 2.2], "range_without_RPBE": [0.9, 0.8, 0.6]}}, "backward": {"rev-vdW-DF2_zero_point_change_to_the_top_eV": 0.0, "rev-vdW-DF2_prefactor_over_the_top_at_300_°C_per_s": "4.7e+12", "log10_rate_constant_per_s": {"rev-vdW-DF2": [-1.1, 1.3, 3.0], "r²SCAN+rVV10": [-2.2, 0.4, 2.3], "optB88-vdW": [-0.4, 1.9, 3.5], "RPBE": [-1.7, 0.8, 2.6], "range": [1.8, 1.5, 1.2], "range_without_RPBE": [1.8, 1.5, 1.2]}}}, "in_rev-vdW-DF2": {"apart": {"CHOH*": "C to 2 Ir", "CH*": "C to 4 Ir", "OH*": "O to 2 Ir"}, "along_the_path": {"before": {"eV_against_the_top_on_the_structures_mesh": -0.23, "parting_C1–O3_Å": 1.38, "bonded": "C to 2 Ir"}, "top": {"eV_against_the_top_on_the_structures_mesh": 0.0, "parting_C1–O3_Å": 1.78, "bonded": "C to 2 Ir; O to 2 Ir"}, "after": {"eV_against_the_top_on_the_structures_mesh": -1.24, "parting_C1–O3_Å": 4.12, "bonded": "C to 4 Ir; O to 2 Ir"}}, "at_the_top": {"bonds_to_the_slab_Å": {"C1–Ir(s)": [1.99, 1.99], "O3–Ir(s)": [2.21, 2.21]}, "own_bonds_Å": {"C1–H2": 1.1, "C1–O3": 1.78, "O3–H4": 0.98}, "bader_charge_e": -0.42, "bader_charges_e": {"C1": -0.13, "H2": 0.09, "O3": -0.96, "H4": 0.58}, "work_function_eV": {"clean": 5.81, "with_it": 5.13}, "d_band_centre_of_the_bonded_atoms_when_clean_eV": -2.02, "largest_move_of_a_slab_atom_Å": 0.1, "wavenumbers_cm-1": "370i 248 270 366 474 577 614 755 832 1021 3022 3540", "structure_Å": "C1 0.00 0.00 1.48; H2 0.00 -0.25 2.55; O3 0.00 1.78 1.61; H4 0.00 2.18 2.51; Ir(s) -1.37 -0.41 0.10; Ir(s) 1.37 -0.41 0.10; Ir(s) -1.45 2.35 0.04; Ir(s) 1.45 2.35 0.04"}}, "run_times": ["a search for a fragment's poses with the learned potential PET-MAD (84 atoms): 200 s on 16 vCPUs (AMD EPYC).", "a search for a step's saddles with the learned potential PET-MAD (84 atoms): 1,398 s on 16 vCPUs (Intel Xeon).", "rev-vdW-DF2 search for a saddle and its ends in our DFT code, with the learned potential PET-MAD choosing the steps (84 atoms): 684 s on 16 vCPUs (AMD EPYC).", "rev-vdW-DF2 relaxation of a slab in our DFT code (80 atoms): 58 s on 16 vCPUs (Intel Xeon).", "rev-vdW-DF2 single point on a slab in our DFT code, with a search for lower electronic states, 3 runs (80 to 84 atoms): 42 to 830 s each on 16 vCPUs (AMD EPYC, Intel Xeon).", "r²SCAN+rVV10 single point on a slab in our DFT code, with a search for lower electronic states, 2 runs (80 to 84 atoms): 184 to 284 s each on 16 vCPUs (AMD EPYC).", "optB88-vdW single point on a slab in our DFT code, with a search for lower electronic states, 2 runs (80 to 84 atoms): 99 to 129 s each on 16 vCPUs (Intel Xeon).", "RPBE single point on a slab in our DFT code, with a search for lower electronic states, 2 runs (80 to 84 atoms): 71 to 84 s each on 16 vCPUs (Intel Xeon).", "searches for saddles and their ends with a learned potential, and not DFT (84 atoms): 16 s on one shared H100.", "rev-vdW-DF2 force constants of an adsorbate by finite differences in our DFT code (84 atoms): 565 s on 16 vCPUs (AMD EPYC)."]}